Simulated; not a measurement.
{"formula": "Cr2Ti3V(PO4)6", "space_group": "P1", "property": "magnetic ground state among collinear orders", "method": {"name": "r²SCAN+U (U = 1 eV on Cr, 1.4 eV on Ti and 1 eV on V)", "program": "dft", "known_error": "On oxides and halides with a U in our tests, it told rightly whether a magnet has a net moment or is an antiferromagnet in 158 of 184, missed measured ordered moments by 0.3 μB on average, and gave an order to 10 of 11 that really have none. Its competing phases and elements may have used any of our builds. Put on one zero, their energies agreed within 0.13 meV per atom in nine of ten, but about one magnetic run in fifty ended in another state."}, "notes": ["The moments are spins alone, and a site's is that within a sphere whose radius is about 0.4 of its atom's shortest bond.", "A label such as Cr2 counts that element's sites, in the structure's order.", "In our tests on oxides, the gap in r²SCAN with a U missed measured ones by 0.5 eV on average, and was about as often too wide as too narrow.", "With a U, an order of the d orbitals can distort a crystal far more than it really does."], "caution": "Some of these results are doubtful; see the notes after them.", "values": {"magnetic_order": "ferrimagnetic", "kind_of_order_is_decided_in_this_method": false, "net_moment_μB_per_formula_unit": 5.0, "magnetisation_T": 0.13, "site_moments_μB": {"Cr2": 3.26, "Cr1": 3.23, "Ti1": -0.67, "V": -1.52}, "list_of_orders": [{"order": "spins opposed in all of the Cr1–V pairs at 2.98 Å, half of the Cr2–V pairs at 4.97 Å, half of the Cr2–Ti1 pairs at 4.97 Å and all of the Ti1–V pairs at 5.05 Å", "energy_meV_per_magnetic_atom": -18.6}, {"order": "spins opposed in all of the Cr1–V pairs at 2.98 Å, all of the Cr2–V pairs at 4.97 Å, none of the Cr2–Ti1 pairs at 4.97 Å and all of the Ti1–V pairs at 5.05 Å", "energy_meV_per_magnetic_atom": -18.6}, {"order": "spins opposed in all of the Cr1–V pairs at 2.98 Å, none of the Cr2–V pairs at 4.97 Å, none of the Cr2–Ti1 pairs at 4.97 Å and all of the Ti1–V pairs at 5.05 Å", "energy_meV_per_magnetic_atom": -18.5}, {"order": "the ground state's order (spins opposed in all of the Cr1–V pairs at 2.98 Å, all of the Cr2–V pairs at 4.97 Å, all of the Cr2–Ti1 pairs at 4.97 Å and none of the Ti1–V pairs at 5.05 Å)", "energy_meV_per_magnetic_atom": -18.2}, {"order": "parallel spins", "energy_meV_per_magnetic_atom": 0}]}, "structure": {"cell": {"a": 8.438, "b": 8.452, "c": 8.61, "alpha": 118.25, "beta": 91.67, "gamma": 119.09}, "sites": [["Cr", "1a", 0, 0, 0], ["Cr", "1a", 0.4971, 0.0002, 0.4999], ["Ti", "1a", 0.1375, 0.7146, 0.8584], ["Ti", "1a", 0.3534, 0.2955, 0.6479], ["Ti", "1a", 0.6427, 0.7072, 0.3529], ["V", "1a", 0.8591, 0.2839, 0.1389], ["P", "1a", 0.0442, 0.7938, 0.2545], ["P", "1a", 0.2495, 0.5169, 0.4633], ["P", "1a", 0.4531, 0.2119, 0.963], ["P", "1a", 0.5486, 0.7935, 0.0381], ["P", "1a", 0.7423, 0.48, 0.5309], ["P", "1a", 0.95, 0.2049, 0.7476], ["O", "1a", 0.0078, 0.5759, 0.1897], ["O", "1a", 0.0476, 0.8303, 0.0948], ["O", "1a", 0.0892, 0.3352, 0.2734], ["O", "1a", 0.1112, 0.1914, 0.6764], ["O", "1a", 0.1949, 0.6385, 0.6192], ["O", "1a", 0.2404, 0.9746, 0.4173], ["O", "1a", 0.2574, 0.0418, 0.954], ["O", "1a", 0.3204, 0.4029, 0.5113], ["O", "1a", 0.3908, 0.8234, 0.0077], ["O", "1a", 0.4119, 0.6885, 0.436], ["O", "1a", 0.4264, 0.1872, 0.7737], ["O", "1a", 0.4965, 0.5695, 0.8767], ["O", "1a", 0.5048, 0.4361, 0.1228], ["O", "1a", 0.5726, 0.8168, 0.2268], ["O", "1a", 0.5801, 0.3094, 0.5598], ["O", "1a", 0.6117, 0.182, 0.991], ["O", "1a", 0.6702, 0.595, 0.4855], ["O", "1a", 0.745, 0.9641, 0.0482], ["O", "1a", 0.7538, 0.0229, 0.5844], ["O", "1a", 0.7936, 0.3574, 0.3729], ["O", "1a", 0.8854, 0.8124, 0.3268], ["O", "1a", 0.9029, 0.661, 0.7203], ["O", "1a", 0.9495, 0.1693, 0.9074], ["O", "1a", 0.9818, 0.4206, 0.8112]], "relaxed_in": "r²SCAN+U (U = 1 eV on Cr, 1.4 eV on Ti and 1 eV on V)", "starting_structure": "a calculated one from the Materials Project"}, "ground_state": {"method": "r²SCAN+U", "program": "dft", "energy_above_hull_meV_per_atom": 35}, "notes_on_the_results": {"notes": ["By their coarse meshes of k-points, the list's energies can be several meV off.", "The crystal's relaxation began in space group R3 with 36 atoms in the primitive cell, and didn't keep that symmetry.", "The magnetic order is undecided, since the lowest states are too close to rank with confidence. One of them has opposed spins and no net moment, and the values are for another. Spins are opposed in all of the Cr1–Ti1 pairs at 2.94 Å and in all of the Cr1–V pairs at 2.96 Å.", "No state is clearly lower than this one, of those found from 64 collinear starts. The list's distances and energies, per magnetic atom, are from rougher runs with fewer k-points, on the structure relaxed from parallel spins. With the two compared states relaxed and with the full k-points, this state lies 21 meV per magnetic atom below parallel spins. The list leaves out further states, from −18.5 up. The atoms that count as magnetic here are all of the Cr, 1/3 of the Ti and all of the V.", "The electrons with a U may settle in several states, and this is the lowest that a search found in this cell. The orbitals with a U have less symmetry than the starting structure, and the atoms were free to follow. A run that starts from free atoms' orbitals, with high parallel spins, ends instead in a metal. That lies 17 meV per atom above the lowest state that a search of the orbitals finds, with both on a starting guess that a learned potential had relaxed and DFT hadn't."]}}